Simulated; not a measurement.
{"formula": "SrMgF4", "space_group": "Cmc2_1", "property": "point defect", "of": {"defect": "Sc on Mg's site"}, "method": {"name": "HSE06 supercell at one k-point, with the atoms held where r²SCAN left them after a search in PBEsol, and corrected for its size", "program": "VASP 6.6.1, with our DFT code for the band gap and the permittivities, and pydefect 0.10.1 for the correction", "known_error": "Twenty donors' levels were 0.13 eV from measured ones on average, but the eight deeper than 0.1 eV were 0.3 off and the worst 1.2."}, "notes": ["Charges from +2 to −3 were calculated, in a supercell of 72 atoms whose images lie 10.9 Å apart. There, at one mean-value k-point, away from Γ, VASP relaxed 22 defect structures with PBEsol, and then, with r²SCAN, the best at each charge that the defect held. A relaxation stops, often at its first step in the second functional, once it is predicted to gain under 4 meV more in the first or 8 meV in the second, and that gain is counted. One that runs out of steps may have up to 50 meV left. The size correction (after Kumagai and Oba) uses a static permittivity of 6.8 to 16.4 by axis.", "VASP then ran HSE06 on four of the defect's structures and on the perfect cell, with the atoms held. Those are the states that were stable in r²SCAN or might become so, with any other spin that lay lowest in PBEsol but that neither of the two could hold, and the hybrid hasn't tested any other charge. The valence-band top is the perfect cell's highest level, moved by r²SCAN's step from its k-point to the true top, and the gap of 9.1 eV is HSE06's by our DFT code.", "Where Sc has a partly filled d or f shell, its levels are less sure, since its structures and spins come from semilocal functionals, and a hybrid too can misplace such a shell.", "Only the nearest neighbours are listed, so longer bonds may be left out.", "The remaining notes are on the crystal's structure and ground state.", "The gap of a halide in r²SCAN is typically 25 to 35% too narrow, by our tests."], "caution": "Some of these results are doubtful; see the notes after them.", "values": {"host_band_gap_eV": 9.12, "stable_charges": [1, 0, -1], "transition_levels": [{"charges": "+1/0", "above_valence_band_eV": 8.17, "below_conduction_band_eV": 0.96}, {"charges": "0/-1", "above_valence_band_eV": 8.7, "below_conduction_band_eV": 0.43}]}, "structure": {"cell": {"a": 3.942, "b": 14.403, "c": 5.61}, "sites": [["Sr", "4a", 0, 0.1578, 0], ["Mg", "4a", 0, 0.4156, 0.0532], ["F", "4a", 0, 0.0844, 0.5743], ["F", "4a", 0, 0.2984, 0.2457], ["F", "4a", 0, 0.3384, 0.7684], ["F", "4a", 0, 0.4659, 0.3888]], "relaxed_in": "r²SCAN", "starting_structure": "a measured one from the Crystallography Open Database"}, "ground_state": {"method": "r²SCAN", "program": "our DFT code", "energy_above_hull_meV_per_atom": 18, "magnetic_order": "none"}, "notes_on_the_results": {"notes": ["As the Fermi level rises through the gap, the defect's charge goes from +1 to 0, then −1. (+1/0) lies 8.17 eV above the valence-band top and 0.96 eV below the conduction-band bottom. (0/−1) lies 8.70 eV above the valence-band top and 0.43 eV below the conduction-band bottom.", "Counting from the valence-band top, the study from r²SCAN's energies, in the same gap, has (+1/0) at 8.05 eV; (0/−1) at 8.68 eV.", "At a charge of +1, it has 6 F at 1.98 to 2.08 Å, where Mg had 6 F at 1.94 to 2.02 Å. At a charge of 0, with one unpaired electron and 87% of the atoms' spin on one Sc, it has 6 F at 2.05 to 2.19 Å, where Mg had 6 F at 1.94 to 2.02 Å, and one F atom has moved 0.8 Å off its site. At a charge of −1, it has 6 F at 2.05 to 2.27 Å, where Mg had 6 F at 1.94 to 2.02 Å, and lies 0.3 Å off the site, and one F atom has moved 2.0 Å off its site.", "HSE06 often makes so wide a gap too narrow, by a few tenths of an eV or, in the widest, by over 2 eV, so levels may lie further from one edge or both than is given, and one just inside the true gap may be missed.", "Another form of this crystal is 2 meV per atom lower, so this one may be unstable to a distortion that this supercell can't hold."]}, "run_times": {"this_property": ["Our DFT code, r²SCAN single point (12 atoms, 60 k-points): 10 s on 4 vCPUs (AMD EPYC).", "Our DFT code, HSE06 single point with band energies (12 atoms, 36 k-points, bands at 3 k-points): 34 s on 16 vCPUs (AMD EPYC).", "Our DFT code, r²SCAN single point with band energies (12 atoms, 144 k-points, bands at 4 k-points): 12 s on 4 vCPUs (AMD EPYC).", "Our DFT code, r²SCAN DFPT Γ-point phonons, permittivity and Born charges with their ground state (12 atoms, 60 k-points, further k-points of its own for the field's response): 22 s on 16 vCPUs (AMD EPYC).", "pydefect, finite-size charge corrections, 26 runs: 2 to 3 s each on 4 vCPUs, summing to 58 s.", "Its runs, timed or not, include those on the perfect crystal, and the semilocal search for the defect's structures."]}}